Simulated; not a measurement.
{"formula": "CeCo2Br8", "space_group": "C2/c", "property": "altermagnetism and spin splitting", "method": {"name": "r²SCAN+U+rVV10 (U = 2.3 eV on Co)", "program": "dft", "known_error": "Its classing of a given order agreed with a second analysis for all 137 antiferromagnets in our tests, so it is as sure as the calculated order and structure."}, "notes": ["These values belong to the calculated collinear order, which may well not be the real one, and another order would have others.", "The remaining notes are on the crystal's structure and ground state.", "r²SCAN leaves the 4f electron of trivalent Ce at the Fermi level, which can make an insulator a metal. A partly filled 4f shell has several states in r²SCAN, and a calculation can end in one that is up to 0.1 eV per atom above the lowest.", "In our tests on five chlorides and bromides, the gap in r²SCAN with a U was up to 1.5 eV too narrow.", "r²SCAN+U+rVV10 can choose the wrong magnetic order, or give one to a crystal that really has none."], "caution": "The crystal's structure or ground state is in some doubt; see the notes after the results.", "structure": {"cell": {"a": 18.577, "b": 7.891, "c": 12.893, "beta": 133.1}, "sites": [["Ce", "4e", 0, -0.0197, 0.25], ["Co", "8f", 0.0902, 0.2683, 0.5307], ["Br", "8f", 0.0788, 0.2356, 0.2001], ["Br", "8f", 0.091, 0.2735, 0.7214], ["Br", "8f", 0.1699, 0.5119, 0.5552], ["Br", "8f", 0.167, 0.0077, 0.5412]], "relaxed_in": "r²SCAN+U+rVV10 (U = 2.3 eV on Co)", "starting_structure": "a calculated one from the Alexandria database"}, "values": {"is_altermagnet": false, "largest_spin_moment_within_a_sphere_μB": 2.55, "best_other_order_less_best_altermagnet_meV_per_magnetic_atom": -1.1}, "ground_state": {"method": "r²SCAN+U+rVV10", "program": "dft", "energy_above_hull_meV_per_atom": 104, "magnetic_order": "antiferromagnetic", "kind_of_order_is_decided_in_this_method": false}, "notes_on_the_results": {"notes": ["In the calculated order, spins are opposed in all of the Co–Co pairs at 4.65 Å and in all at 5.12 Å. The real crystal's pattern can be another.", "It isn't an altermagnet, since an inversion takes one spin's atoms to the other's, which makes the two spins' bands the same at every k-point. Of the orders that were searched, the best altermagnet lies 1.1 meV per Co higher. That compares the best order of each sort on the structure and k-points of the search's rougher runs, and so leaves out what each gains by relaxing.", "The remaining notes are on the crystal's structure and ground state.", "The crystal's relaxation moved far from the starting structure.", "The magnetic order is undecided, since the lowest states are too close to rank with confidence.", "Its Ce comes out tetravalent, with no moment, which is doubtful in a compound without N, O, F or Cl: in our tests Ce was trivalent in all 30 such compounds that had a gap and a measured structure, though most of their formulas ask for that. So the real crystal, if it exists, may have moments on Ce, and then a narrower gap or none, whatever the method's usual error."]}}